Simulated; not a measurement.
{"formula": "C5H5AgClN5O4", "space_group": "P-1", "property": "electric field gradients and quadrupole couplings", "method": {"name": "r²SCAN+rVV10", "program": "dft", "known_error": "In our tests on 74 crystals, 83 quadrupole couplings of various elements lay typically 10% from the measured ones, and within 25% four times in five, though small ones can be far off."}, "notes": ["The gradients are for atoms at rest. Vzz is the tensor's principal value of largest size. A coupling is the size of eQVzz/h, for the isotope's tabulated quadrupole moment Q (Stone, IAEA, INDC(NDS)-0833, 2021). A site's number counts its element's sites in the structure's order.", "Our tests had no ²H, and no ¹⁴N in a molecule. Where water or a CH₃, NH₃ or NH₄ group turns, a measured coupling is an average, and can be far smaller.", "The remaining notes are on the crystal's structure and ground state.", "r²SCAN+rVV10 puts Cu's and Ag's filled d levels too high, so such a compound's gap is typically 0.6 to 1.1 eV too narrow, and can close."], "caution": "Some of these results are doubtful; see the notes after them.", "structure": {"cell": {"a": 5.799, "b": 8.164, "c": 10.181, "alpha": 109.66, "beta": 92.54, "gamma": 102.9}, "sites": [["Ag", "2i", 0.0062, 0.431, 0.1135], ["C", "2i", 0.3142, 0.3212, 0.8751], ["C", "2i", 0.3217, 0.3889, 0.6765], ["C", "2i", 0.4019, 0.2133, 0.0287], ["C", "2i", 0.4277, 0.796, 0.2906], ["C", "2i", 0.4866, 0.2919, 0.6285], ["O", "2i", 0.0127, 0.9226, 0.8064], ["O", "2i", 0.0424, 0.8719, 0.5662], ["O", "2i", 0.0996, 0.3747, 0.3592], ["O", "2i", 0.3081, 0.7844, 0.6968], ["N", "2i", 0.2321, 0.4059, 0.7991], ["N", "2i", 0.2624, 0.3135, 1.0001], ["N", "2i", 0.2718, 0.894, 0.3218], ["N", "2i", 0.4597, 0.8418, 0.0673], ["N", "2i", 0.4805, 0.2257, 0.8338], ["H", "2i", 0.1938, 0.9054, 0.4105], ["H", "2i", 0.2186, 0.9507, 0.2551], ["H", "2i", 0.2552, 0.457, 0.6142], ["H", "2i", 0.4024, 0.1808, 0.1229], ["H", "2i", 0.4507, 0.718, 0.4717], ["Cl", "2i", 0.0669, 0.8006, 0.6775]], "relaxed_in": "r²SCAN+rVV10", "starting_structure": "a measured one from the Crystallography Open Database"}, "values": {"sites": {"Ag": {"Vzz_1e21_V_per_m2": -22.1, "asymmetry": 0.17}, "C1": {"Vzz_1e21_V_per_m2": -1.6, "asymmetry": 0.09}, "C2": {"Vzz_1e21_V_per_m2": 3.55, "asymmetry": 0.95}, "C3": {"Vzz_1e21_V_per_m2": -2.97, "asymmetry": 0.67}, "C4": {"Vzz_1e21_V_per_m2": -3.0, "asymmetry": 0.44}, "C5": {"Vzz_1e21_V_per_m2": -1.25, "asymmetry": 0.7}, "O1": {"Vzz_1e21_V_per_m2": 19.5, "asymmetry": 0.04, "isotope": "17O", "quadrupole_coupling_size_MHz": 12.1, "highest_NQR_line_MHz": 3.63}, "O2": {"Vzz_1e21_V_per_m2": 19.8, "asymmetry": 0.0, "isotope": "17O", "quadrupole_coupling_size_MHz": 12.2, "highest_NQR_line_MHz": 3.67}, "O3": {"Vzz_1e21_V_per_m2": 19.5, "asymmetry": 0.1, "isotope": "17O", "quadrupole_coupling_size_MHz": 12.1, "highest_NQR_line_MHz": 3.62}, "O4": {"Vzz_1e21_V_per_m2": 19.4, "asymmetry": 0.03, "isotope": "17O", "quadrupole_coupling_size_MHz": 12.0, "highest_NQR_line_MHz": 3.6}, "N1": {"Vzz_1e21_V_per_m2": 4.5, "asymmetry": 0.72, "isotope": "14N", "quadrupole_coupling_size_MHz": 2.22, "highest_NQR_line_MHz": 2.07}, "N2": {"Vzz_1e21_V_per_m2": 4.29, "asymmetry": 0.57, "isotope": "14N", "quadrupole_coupling_size_MHz": 2.12, "highest_NQR_line_MHz": 1.89}, "N3": {"Vzz_1e21_V_per_m2": -6.77, "asymmetry": 0.42, "isotope": "14N", "quadrupole_coupling_size_MHz": 3.34, "highest_NQR_line_MHz": 2.86}, "N4": {"Vzz_1e21_V_per_m2": 9.29, "asymmetry": 0.81, "isotope": "14N", "quadrupole_coupling_size_MHz": 4.59, "highest_NQR_line_MHz": 4.38}, "N5": {"Vzz_1e21_V_per_m2": -6.26, "asymmetry": 0.49, "isotope": "14N", "quadrupole_coupling_size_MHz": 3.09, "highest_NQR_line_MHz": 2.7}, "H1": {"Vzz_1e21_V_per_m2": 3.35, "asymmetry": 0.16, "isotope": "2H", "quadrupole_coupling_size_MHz": 0.231, "highest_NQR_line_MHz": 0.183}, "H2": {"Vzz_1e21_V_per_m2": 3.38, "asymmetry": 0.16, "isotope": "2H", "quadrupole_coupling_size_MHz": 0.233, "highest_NQR_line_MHz": 0.184}, "H3": {"Vzz_1e21_V_per_m2": 2.75, "asymmetry": 0.08, "isotope": "2H", "quadrupole_coupling_size_MHz": 0.19, "highest_NQR_line_MHz": 0.146}, "H4": {"Vzz_1e21_V_per_m2": 2.85, "asymmetry": 0.07, "isotope": "2H", "quadrupole_coupling_size_MHz": 0.197, "highest_NQR_line_MHz": 0.151}, "H5": {"Vzz_1e21_V_per_m2": 2.81, "asymmetry": 0.1, "isotope": "2H", "quadrupole_coupling_size_MHz": 0.194, "highest_NQR_line_MHz": 0.151}, "Cl": {"Vzz_1e21_V_per_m2": 0.6, "asymmetry": 0.09, "Vzz_axis": "towards a neighbouring O", "isotope": "35Cl", "quadrupole_coupling_size_MHz": 1.18, "highest_NQR_line_MHz": 0.59}}}, "ground_state": {"method": "r²SCAN+rVV10", "program": "dft", "energy_above_hull_meV_per_atom": 570, "magnetic_order": "none"}, "notes_on_the_results": {"notes": ["By Löwdin's projections, Cl's p orbital along the axis of Vzz holds 1.01 electrons, and the two across it 1.01 each on average. These counts move charge from anions to cations, so they compare only between sites with like neighbours, and to about 0.03 electron. In our tests an imbalance of under 0.2 electron followed the gradient poorly.", "Where the asymmetry is near 1, Vzz's sign and axis say little."]}, "run_times": {"this_property": ["r²SCAN+rVV10 single point with electric field gradients (42 atoms, 96 k-points): 12 s on 16 vCPUs (AMD EPYC).", "r²SCAN+rVV10 single point (42 atoms, 96 k-points): 35 s on 16 vCPUs (AMD EPYC).", "Together these used 13 vCPU-minutes."]}}